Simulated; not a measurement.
{"formula": "MoN", "space_group": "P-6m2", "property": "dilute substitutional solute", "of": {"solute": "Rh"}, "method": {"name": "r²SCAN supercell, relaxed in a fixed cell and corrected for its strain", "program": "dft", "known_error": "In pure non-magnetic metals, plain r²SCAN missed 22 measured heats of solution by 0.13 eV on average and up to 0.5, 32 changes of volume by 0.6 Å³ and up to 3.8, with transition metals' the worst, and 18 bindings with a vacancy by 0.07 eV and up to 0.2, and all three heats at saturation were 0.3 to 0.7 eV too high; no compound was checked."}, "notes": ["One atom of Rh took the place of one of Mo or N in a supercell of 64 atoms that repeats every 9.5 Å, and the atoms were relaxed in the fixed cell. Each of two unlike sites was calculated."], "caution": "The crystal's structure or ground state is in some doubt; see the notes after the results.", "structure": {"cell": {"a": 2.862, "c": 2.84}, "sites": [["Mo", "1a", 0, 0, 0], ["N", "1d", "1/3", "2/3", 0.5]], "relaxed_in": "r²SCAN", "starting_structure": "a calculated one from the Open Quantum Materials Database"}, "values": {"replaces": "Mo", "heat_of_solution_from_its_element_eV": 1.35, "chemical_potential_of_the_replaced_atom_for_that_heat_from_its_element_eV": 0.0, "heat_of_solution_at_saturation_eV": 1.74, "change_of_volume_Å3_per_solute_atom": 1.9}, "ground_state": {"method": "r²SCAN", "program": "dft", "energy_above_hull_meV_per_atom": 140, "magnetic_order": "none"}, "notes_on_the_results": {"notes": ["Its heat of solution on Mo is 1.35 eV, counted from fcc Rh (space group Fm-3m). By these energies the host lies above a mixture of other phases, and so can't grow in equilibrium. The conditions that those would set stand in for its growth, with a chemical potential, counted from the element at 0 K, of 0.00 eV for Mo. The heat would be 2.68 eV on N. At saturation the heat on Mo is 1.74 eV, with chemical potentials, counted from the elements at 0 K, of −0.38 eV for Rh and 0.00 eV for Mo, in equilibrium with elemental Mo and solid MoRh₂ from Alexandria. That heat depends on how stable solid MoRh₂ really is, for which only a predicted structure was used. The higher the heat at saturation, the less dissolves. The host lies 140 meV per atom above its competing phases of other formulas, and is taken as level with them for the chemical potentials, which is a convention: setting them by the host and some of those phases could move a heat by many times that much.", "With the Rh on Mo, relaxing moves the nearest atoms: 6 N by 0.14 Å outwards. The Rh ends 0.32 Å off the site, and as nearest neighbours has 6 N at 2.10 to 2.46 Å. By the cell's stress and the host's bulk modulus, each atom of Rh would swell the crystal by 1.9 Å³, or 19% of a mean atom's volume. The Rh has next to no moment.", "On N the Rh would change the volume by +13.3 Å³, and has 6 Mo at 2.39 Å.", "No site between the atoms was calculated. Each cell was relaxed again after the Rh had been pushed 0.3 Å off its place, so that no symmetry could hold it. That gained no more than 0.02 eV. A lower form may still have been missed. Zero-point motion and the entropy of vibrations are left out.", "The remaining notes are on the crystal's structure and ground state.", "Another structure of this formula, a measured one (COD 1532798) in space group P6_3mc, lies 107 meV per atom below the crystal."]}, "run_times": {"this_property": ["Choice of a supercell: 4 s on 16 vCPUs (AMD EPYC).", "r²SCAN single point (2 atoms, 6,912 k-points): 7 s on 4 vCPUs (Intel Xeon 6975P-C).", "r²SCAN single point, 2 runs (2 atoms, 6,912 k-points): 12 to 14 s each on 4 vCPUs (AMD EPYC).", "r²SCAN single point, 4 runs (64 atoms): from 39 s (3×3×3 k-mesh, spin-polarised) to 1.7 min (6×6×6 k-mesh) on 16 vCPUs (AMD EPYC), summing to 4.5 min.", "r²SCAN relaxation in a fixed cell, 6 runs (64 atoms, 3×3×3 k-mesh): from 36 s (4 steps) to 2.1 min (7 steps) on 16 vCPUs (AMD EPYC), summing to 6.3 min.", "Together these used 2.9 vCPU-hours.", "Its runs, timed or not, include those on the perfect crystal, but not any shared ones behind its elements' energies and its competing phases."]}}